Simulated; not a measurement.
{"formula": "Ba3SiO5", "space_group": "I4/mcm", "property": "core-level shift in X-ray photoemission", "of": {"line": "O 1s", "reference": "IrO₂, in space group 136"}, "method": {"name": "r²SCAN without spin–orbit coupling, with a core electron taken out of one atom in a supercell of 72 atoms, and the valence electrons relaxed (ΔSCF). Our own script subtracts the reference crystal's result", "program": "VASP 6.6.1, with our DFT code and pydefect 0.10.1 for a charged supercell's images", "known_error": "In our tests on 16 lines of oxides with a gap, 11 shifts were 0.4 to 1.5 eV above the measured ones, by 1.1 on average, and the others, which were Ti's and those of the narrow-gap Bi₂O₂Se, were up to 0.8 below them."}, "notes": ["The hole leaves the supercell charged. The screening part includes a correction of +0.54 eV for its periodic images, with the electrons' permittivity of 3.5 to 3.6 that our DFT code gives in r²SCAN.", "Counted from the valence band's top, as the known error's measurements of such crystals are too, a shift tells as much of that top as of the atom's charge. Counted from the Fermi level, as most spectra are, the line would lie higher by up to that top's real distance from the conduction band. The top is r²SCAN's, whose error differs between kinds of state, so a small shift between two crystals with unlike tops may be the functional's.", "The sites of O are numbered as the structure lists them, and a value without a site is the mean over its atoms.", "A positive shift is a higher binding energy than the reference's. The initial-state part is from the level's depth in the ground state, and the screening part is positive where the hole is screened less well than in the reference. Satellites, vibrations and surfaces are left out.", "The level's depth is from the crystal's own cell, and the screening part from two runs of the supercell with the same settings, with the hole and without. There the hole's atom is a species of its own, and the others may have softer PAW files.", "The reference was calculated at its measured structure.", "The remaining notes are on the crystal's structure and ground state.", "The gap in r²SCAN is typically 20 to 30% too narrow, by our tests."], "structure": {"cell": {"a": 7.299, "c": 11.273}, "sites": [["Ba", "4a", 0, 0, 0.25], ["Ba", "8h", 0.1824, 0.6824, 0], ["Si", "4b", 0, 0.5, 0.25], ["O", "4c", 0, 0, 0], ["O", "16l", 0.1272, 0.6272, 0.3373]], "relaxed_in": "r²SCAN", "starting_structure": "a measured one from the Crystallography Open Database"}, "values": {"binding_energy_from_the_valence_band_top_eV": 528.72, "binding_energy_shift_eV": -1.28, "initial_state_part_eV": -3.2, "screening_part_eV": 1.93, "binding_energy_from_the_valence_band_top_by_site_eV": {"O1": 527.08, "O2": 529.13}, "binding_energy_shift_by_site_eV": {"O1": -2.92, "O2": -0.87}, "initial_state_part_by_site_eV": {"O1": -4.27, "O2": -2.94}, "screening_part_by_site_eV": {"O1": 1.34, "O2": 2.07}, "counted_from": "the valence band's top", "reference_counted_from": "the Fermi level"}, "ground_state": {"method": "r²SCAN", "program": "our DFT code", "energy_above_hull_meV_per_atom": 0, "magnetic_order": "none"}, "run_times": {"this_property": ["Our DFT code, r²SCAN DFPT permittivity and Born charges with their ground state (18 atoms, 32 k-points, 32-point k-mesh for the density and further k-points of its own for the field's response): 14 s on 16 vCPUs (AMD EPYC).", "pydefect, image-charge correction: 2 s on 4 vCPUs (AMD EPYC).", "Its runs, timed or not, include those on its reference."]}}